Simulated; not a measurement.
{"formula": "InGa2As3", "space_group": "Cc", "property": "point defect", "of": {"defect": "Sn on In's site"}, "method": {"name": "r²SCAN+rVV10 supercell at one k-point, searched from several starting structures in PBEsol, corrected for its size, and set against HSE06's band edges", "program": "VASP 6.6.1, with our DFT code for the band edges and the permittivity, and pydefect 0.10.1 for the correction", "known_error": "Twenty donors' levels were 0.15 eV from measured ones on average, but the seven deeper than 0.1 eV were 0.4 off and the worst 1.4; formation energies were 0.5 eV off for Schottky and Frenkel pairs, nearly all in halides, and a like calculation of neutral oxygen vacancies was 0.8 eV off."}, "notes": ["Charges from +1 to −1 were calculated, in a supercell of 48 atoms whose images lie 10.8 Å apart. There, at one mean-value k-point, away from Γ, VASP relaxed nine defect structures with PBEsol, and then, with r²SCAN+rVV10, the best at each charge that the defect held. A relaxation stops, often at its first step in the second functional, once it is predicted to gain under 4 meV more in the first or 8 meV in the second, and that gain is counted. One that runs out of steps may have up to 50 meV left. The size correction (after Kumagai and Oba) uses a static permittivity of 14.3 to 14.4 by axis.", "Only the nearest neighbours are listed, so longer bonds may be left out."], "caution": "Some of these results are doubtful; see the notes after them.", "structure": {"cell": {"a": 7.085, "b": 12.295, "c": 7.073, "beta": 109.27}, "sites": [["In", "4a", 0, 0.086, 0], ["Ga", "4a", 0.0003, 0.417, -0.0001], ["Ga", "4a", 0.4992, 0.246, -0.0006], ["As", "4a", 0.364, 0.4071, 0.1102], ["As", "4a", 0.3675, 0.2399, 0.6302], ["As", "4a", 0.3918, 0.0817, 0.1321]], "relaxed_in": "r²SCAN+rVV10", "starting_structure": "a calculated one from the Alexandria database"}, "values": {"host_band_gap_eV": 1.01, "stable_charges": [1, 0], "transition_levels": [{"charges": "+1/0", "above_valence_band_eV": 1.0, "below_conduction_band_eV": 0.0, "kind": "shallow donor"}], "formation_energy_with_fermi_level_at_valence_band_top_eV": {"+1": -0.46, "0": 0.54}, "formation_energy_with_fermi_level_in_mid_gap_eV": 0.04, "growth_for_these_energies": {"favours_the_defect": "most", "chemical_potentials_from_elements_at_0_K_eV": {"Sn": -0.07, "In": -0.62}, "in_equilibrium_with": ["the phases into which the crystal would decompose, in its place", "solid InAs from the Materials Project", "solid SnAs from the Materials Project"]}}, "ground_state": {"method": "r²SCAN+rVV10", "program": "our DFT code", "energy_above_hull_meV_per_atom": 11, "magnetic_order": "none"}, "notes_on_the_results": {"notes": ["Aligned by the mean electrostatic potential, HSE06's valence-band top lies 0.15 eV below r²SCAN+rVV10's, and its conduction-band bottom 0.23 eV above r²SCAN+rVV10's, whose gap is 0.63 eV with the supercell's settings. Unless it is said below, a deep level stays put while those edges move, so its depth changes by that edge's shift.", "The level (+1/0) is shallow: no deeper state of its electron was found by a search that began in PBEsol, and a hydrogen-like model with a calculated band mass of 0.063 free-electron masses binds it by under 0.01 eV.", "At a charge of +1, it has 4 As at 2.60 to 2.63 Å, where In had 4 As at 2.62 Å.", "These energies put the crystal 11 meV per atom above its competing phases of other formulas, which is within the functional's error, so it is taken as level with them, which narrows the chemical potentials' range or fixes them.", "With the Fermi level at the valence-band top, the formation energy is 2.69 eV at a charge of −1. By these runs that charge is never stable, and in a larger cell the defect may not keep it.", "With the Fermi level less than 0.46 eV above the valence-band top its energy is below zero, so it would form until it had pushed the Fermi level back.", "The remaining notes are on the crystal's structure and ground state.", "At its size, the gap in r²SCAN+rVV10 is typically 20 to 40% too narrow, by our tests, and can be under half the real one."]}, "run_times": {"this_property": ["Our DFT code, r²SCAN single point, 2 runs (12 atoms): 11 s (36 k-points) and 29 s (135 k-points) on 4 vCPUs (AMD EPYC).", "Our DFT code, r²SCAN single point with band energies (12 atoms, 100 k-points, bands at 150 k-points): 32 s on 16 vCPUs (AMD EPYC).", "Our DFT code, r²SCAN single point with band energies, 2 runs (12 atoms): 19 s (4×4×4 k-mesh, bands at 4 k-points) and 25 s (100 k-points, bands at 5 k-points) on 4 vCPUs (AMD EPYC).", "Our DFT code, HSE06 single point with band energies (12 atoms, 4×4×4 k-mesh, bands at 2 k-points): 3.1 min on 16 vCPUs (AMD EPYC).", "Our DFT code, r²SCAN DFPT Γ-point phonons, permittivity and Born charges with their ground state (12 atoms, 135 k-points, further k-points of its own for the field's response): 3.8 min on 16 vCPUs (AMD EPYC).", "pydefect, finite-size charge corrections, 8 runs: 1 to 3 s each on 4 vCPUs (AMD EPYC), summing to 22 s.", "Its runs, timed or not, include those on the perfect crystal, and any on an element, but not those behind its hull of competing phases."]}}